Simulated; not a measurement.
{"formula": "La2Ni5Ir5", "space_group": "Pmmm", "property": "plasma frequency and Fermi velocity", "method": {"name": "r²SCAN", "program": "The DFT code and BoltzTraP2 26.3.1", "known_error": "In our tests on 28 metals, its plasma frequencies missed the measured ones by 13% in the median and were mostly too high, most of all in the magnets Fe and FeSn, at 1.7 and 2.6 times the measured."}, "notes": ["BoltzTraP2 interpolated the bands from 3400 irreducible k-points. The sums over the Fermi surface are at 300 K, without spin–orbit coupling. The plasma frequency is Drude's, unscreened. All electrons are taken to have one mean free path λ, which isn't calculated. Correlations that make electrons heavier are left out."], "values": {"plasma_frequency_eV": 3.68, "rms_fermi_velocity_1e5_m_per_s": 3.24, "resistivity_times_mean_free_path_1e-16_ohm_m2": 12.9, "lowest_plasma_frequency_eV": 3.3, "highest_plasma_frequency_eV": 4.12, "resistivity_times_mean_free_path_along_best_axis_1e-16_ohm_m2": 10.8, "resistivity_times_mean_free_path_along_worst_axis_1e-16_ohm_m2": 16.2}, "structure": {"cell": {"a": 4.022, "b": 5.273, "c": 8.944}, "sites": [["La", "1a", 0, 0, 0], ["La", "1g", 0, 0.5, 0.5], ["Ni", "1d", 0.5, 0, 0.5], ["Ni", "2q", 0, 0, 0.3442], ["Ni", "2r", 0, 0.5, 0.1684], ["Ir", "1f", 0.5, 0.5, 0], ["Ir", "4v", 0.5, 0.2458, 0.2534]], "relaxed_in": "r²SCAN", "starting_structure": "a calculated one from the Alexandria database"}, "ground_state": {"method": "r²SCAN", "program": "dft", "energy_above_hull_meV_per_atom": 1, "magnetic_order": "none"}, "notes_on_the_results": {"notes": ["The plasma frequency is 4.12 eV along b, 3.59 along a and 3.30 along c, with a root mean square of 3.68. On their own k-mesh, these sums have 0.78 states per eV and atom at the Fermi level.", "The resistivity times λ is 10.8 × 10⁻¹⁶ Ω m² along b, 12.8 along a and 16.2 along c, with a harmonic mean of 12.9."]}, "run_times": {"this_property": ["r²SCAN single point with band energies, 13 runs (12 atoms, 252 k-points): from 13 s (bands at 80 k-points) to 34 s (bands at 320 k-points) on 16 vCPUs (AMD EPYC), summing to 5.9 min.", "BoltzTraP2, band interpolation and Boltzmann transport, 4 runs (12 atoms): from 3 s (9 bands, 80 irreducible k-points) to 9 s (10 bands, 1,260 irreducible k-points) on 4 vCPUs (AMD EPYC), summing to 19 s.", "BoltzTraP2, band interpolation and Boltzmann transport (12 atoms, 10 bands, 3,400 irreducible k-points): 38 s on 32 vCPUs (AMD EPYC).", "Together these used 1.9 vCPU-hours."]}}